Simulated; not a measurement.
{"series": "Reduction of Ru(IV) with n × fluoride, at a net charge of +1, to Ru(III), with no proton", "what_changes": "the number of ligands, n", "about": "These values are gathered from the members' own records, and the series may have further members that aren't given here. A pair of members is compared in the methods that have both. The methods disagree on it if two put it in opposite orders, each by more than any stated margin, and it's otherwise too close to tell if one is within that margin. Signs are counted likewise. A percentage is null where the mean size is within the margin. Agreement between methods doesn't show that they're right.", "quantities": [{"quantity": "standard potential against the hydrogen electrode, in V, with 12 outer waters", "methods_and_checks": ["Single points in def2-TZVPD and SMD water, with any CCSD(T) in a local approximation (DLPNO) and near its basis limit, on B3LYP-D4's structures and vibrations of the lowest forms that a learned potential proposed, at 25 °C. Any CCSD(T) has ωB97M-V's outer waters. All methods share their arrangements, which scatter by about 6 kJ/mol a solute, so small differences between members may be chance. Against 76 potentials that were measured, or follow from measured constants, ωB97M-V's values with 12 outer waters were 0.20 V off on average (34% of their mean size), with a mean error of +0.12. The other methods' average misses were: PBE0-D3(BJ) 0.19, r²SCAN-D4 0.31, CCSD(T) 0.08 (on 12). Between like-charged cases that differ only in the ion or the ligand, the 104 changes were off by 35% of their measured mean size, and 96% of the 83 of 0.2 V or more had the right sign. Within one oxidation state, the 46 changes were off by 14% of their measured mean size, and 100% of the 35 of 0.2 V or more had the right sign. The check of ωB97M-V, whose marks were 0.3 V, 50% and 85%, was passed."], "members": [{"member": "n = 1", "note": "[RuF(OH)₂(H₂O)₃]⁺ + e⁻ ⇌ [RuF(OH)₂(H₂O)₃].", "ωB97M-V": 1.02, "PBE0-D3(BJ)": 0.7, "r²SCAN-D4": 0.33}, {"member": "n = 3", "note": "[RuF₃(H₂O)₃]⁺ + e⁻ ⇌ [RuF₃(H₂O)₃].", "ωB97M-V": 1.41, "PBE0-D3(BJ)": 1.04, "r²SCAN-D4": 0.61}], "agreement": {"margin": 0.05, "all methods": {"on_each_member's_sign": {"agree": 2, "disagree": 0}, "on_each_pair's_order": {"agree": 1, "disagree": 0}}, "PBE0-D3(BJ) against ωB97M-V": {"on_each_member's_sign": {"agree": 2, "disagree": 0}, "on_each_pair's_order": {"agree": 1, "disagree": 0}, "mean_difference": -0.345, "mean_absolute_difference_as_percent_of_the_mean_size": 28.4, "mean_absolute_difference_in_changes_between_members_as_percent_of_their_mean_size": 12.8}, "r²SCAN-D4 against ωB97M-V": {"on_each_member's_sign": {"agree": 2, "disagree": 0}, "on_each_pair's_order": {"agree": 1, "disagree": 0}, "mean_difference": -0.745, "mean_absolute_difference_as_percent_of_the_mean_size": 61.3, "mean_absolute_difference_in_changes_between_members_as_percent_of_their_mean_size": 28.2}}}, {"quantity": "standard potential against the hydrogen electrode, in V, with no outer waters", "methods_and_checks": ["Single points in def2-TZVPD and SMD water, with any CCSD(T) in a local approximation (DLPNO) and near its basis limit, on B3LYP-D4's structures and vibrations of the lowest forms that a learned potential proposed, at 25 °C. Each species' form was chosen by ωB97M-V, allowing for outer waters, and so needn't be its lowest without them, or in another method. Against 76 potentials that were measured, or follow from measured constants, ωB97M-V's values with no outer waters were 0.47 V off on average (83% of their mean size), with a mean error of +0.43. The other methods' average misses were: PBE0-D3(BJ) 0.36, r²SCAN-D4 0.27, LC-ωPBE-D3(BJ) 0.44, CCSD(T) 0.29 (on 12). Between like-charged cases that differ only in the ion or the ligand, the 104 changes were off by 29% of their measured mean size, and 99% of the 83 of 0.2 V or more had the right sign. Within one oxidation state, the 46 changes were off by 18% of their measured mean size, and 100% of the 35 of 0.2 V or more had the right sign. The check of ωB97M-V, whose marks were 0.3 V, 50% and 85%, was missed."], "members": [{"member": "n = 1", "note": "[RuF(OH)₂(H₂O)₃]⁺ + e⁻ ⇌ [RuF(OH)₂(H₂O)₃].", "ωB97M-V": 1.0, "PBE0-D3(BJ)": 0.52, "r²SCAN-D4": 0.15, "LC-ωPBE-D3(BJ)": 0.73}, {"member": "n = 3", "note": "[RuF₃(H₂O)₃]⁺ + e⁻ ⇌ [RuF₃(H₂O)₃].", "ωB97M-V": 1.43, "PBE0-D3(BJ)": 0.95, "r²SCAN-D4": 0.54, "LC-ωPBE-D3(BJ)": 1.13}], "agreement": {"margin": 0.05, "all methods": {"on_each_member's_sign": {"agree": 2, "disagree": 0}, "on_each_pair's_order": {"agree": 1, "disagree": 0}}, "PBE0-D3(BJ) against ωB97M-V": {"on_each_member's_sign": {"agree": 2, "disagree": 0}, "on_each_pair's_order": {"agree": 1, "disagree": 0}, "mean_difference": -0.48, "mean_absolute_difference_as_percent_of_the_mean_size": 39.5, "mean_absolute_difference_in_changes_between_members_as_percent_of_their_mean_size": 0.0}, "r²SCAN-D4 against ωB97M-V": {"on_each_member's_sign": {"agree": 2, "disagree": 0}, "on_each_pair's_order": {"agree": 1, "disagree": 0}, "mean_difference": -0.87, "mean_absolute_difference_as_percent_of_the_mean_size": 71.6, "mean_absolute_difference_in_changes_between_members_as_percent_of_their_mean_size": 9.3}, "LC-ωPBE-D3(BJ) against ωB97M-V": {"on_each_member's_sign": {"agree": 2, "disagree": 0}, "on_each_pair's_order": {"agree": 1, "disagree": 0}, "mean_difference": -0.285, "mean_absolute_difference_as_percent_of_the_mean_size": 23.5, "mean_absolute_difference_in_changes_between_members_as_percent_of_their_mean_size": 7.0}}}]}